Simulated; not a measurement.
{"formula": "RhIr5Ga6", "space_group": "Cmmm", "property": "orbital make-up of the electronic states", "method": {"name": "r²SCAN, with Löwdin's projections of the states", "program": "our DFT code", "known_error": "In our tests on 61 crystals, our DFT code and VASP agreed within 0.05 eV on a centre and 1 point on a share nine times in ten, but another choice of orbitals often changes a share by 10 to 60% of itself, and typically moves a centre by 0.1 eV, or by 0.3 for an early metal's d and 0.7 for a metal's p."}, "notes": ["Our DFT code projects the states on free atoms' orbitals, made orthogonal by Löwdin's method, and our own script averages over energy, so counts and shares are approximate.", "A shell's centre is the mean energy of the middle 80% of its filled states, over all its element's atoms, and its marks are the means around their 10% and 90% points. Its count includes its share of the bonds, so a formally empty shell has one too.", "Energies are from the Fermi level, and states are counted down to −12 eV, or −17 for Ga 4s and Ga 4p. A shell may have gaps between its marks, so its centre is a mean and needn't be a level. Weight in a distant band can pull a mark far out, and the centre too.", "Densities of states are of both spins, and are converged to about 5%, except beside narrow peaks and in dips. Those at the Fermi level are averaged over about 0.1 eV, so beside a steep edge they take in its tail.", "The rest of the states lies in shells that aren't named, such as most elements' outer s, or in no orbital, as between the atoms. Most metals' empty p shells aren't projected on, so their neighbours' counts and shares take in part of that weight.", "These states are calculated without spin–orbit coupling, which would split Ir 5d."], "values": {"filled_shells": {"Rh 4d": {"electrons_per_atom": 8.4, "centre_eV": -3.41, "lower_mark_eV": -6.1, "upper_mark_eV": -1.7}, "Ir 5d": {"electrons_per_atom": 8.1, "centre_eV": -3.75, "lower_mark_eV": -6.6, "upper_mark_eV": -1.8}, "Ga 4s": {"electrons_per_atom": 1.0, "centre_eV": -8.76, "lower_mark_eV": -11.4, "upper_mark_eV": -4.6}, "Ga 4p": {"electrons_per_atom": 2.1, "centre_eV": -5.63, "lower_mark_eV": -9.9, "upper_mark_eV": -2.3}}, "states_at_the_fermi_level_per_eV_per_atom": 0.32, "mean_states_per_eV_per_atom_in_ranges_from_the_fermi_level": {"−1.5 to 0 eV": 0.19, "−0.3 to 0 eV": 0.21, "0 to 0.3 eV": 0.61, "0 to 1.5 eV": 0.5}, "shares_at_the_fermi_level_percent": {"Ir 5d": 52, "Rh 4d": 17, "Ga 4p": 16, "Ga 4s": 9, "the rest": 6}, "states_at_the_fermi_level_per_eV_per_atom_of_its_element": {"Rh 4d": 0.66, "Ir 5d": 0.4, "Ga 4s": 0.06, "Ga 4p": 0.1}}, "structure": {"cell": {"a": 4.278, "b": 12.832, "c": 6.035}, "sites": [["Rh", "2a", 0, 0, 0], ["Ir", "2d", 0, 0, 0.5], ["Ir", "4i", 0, 0.3333, 0], ["Ir", "4j", 0, 0.3331, 0.5], ["Ga", "4l", 0, 0.5, 0.2479], ["Ga", "8n", 0, 0.1658, 0.2487]], "relaxed_in": "r²SCAN", "starting_structure": "a calculated one from the Alexandria database"}, "ground_state": {"method": "r²SCAN", "program": "our DFT code", "energy_above_hull_meV_per_atom": 7, "magnetic_order": "none"}, "notes_on_the_results": {"notes": ["Within 1.5 eV of the Fermi level the density of states, per eV and atom and averaged over about 0.1 eV, is highest (0.77) at +0.25 eV. It stays above half of that from +0.03 to +1.18 eV. Within 1.5 eV of the Fermi level it is lowest (0.15) at −0.55 eV."]}, "run_times": {"this_property": ["Our DFT code, r²SCAN single point with density of states (12 atoms, 486 k-points, 2,816-point k-mesh for the density of states): 46 s on 16 vCPUs (AMD EPYC)."]}}